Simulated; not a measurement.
{"formula": "DyPS4", "space_group": "I4_1/acd", "property": "point defect", "of": {"defect": "interstitial S"}, "method": {"name": "HSE06 supercell at one k-point, with the atoms held where r²SCAN left them after a search in PBEsol, and corrected for its size", "program": "VASP 6.6.1, with our DFT code for the band gap and the permittivities, and pydefect 0.10.1 for the correction"}, "notes": ["Charges from +2 to −2 were calculated, in a supercell of 48 atoms whose images lie 10.7 Å apart. There, at one mean-value k-point, away from Γ, VASP relaxed 16 defect structures with PBEsol, and then, with r²SCAN, the best at each charge that the defect held. A relaxation stops, often at its first step in the second functional, once it is predicted to gain under 4 meV more in the first or 8 meV in the second, and that gain is counted. One that runs out of steps may have up to 50 meV left. The size correction (after Kumagai and Oba) uses a static permittivity of 10.3 to 11.7 by axis.", "Only its likeliest places were calculated, so a lower one may have been missed. Only the nearest neighbours are listed, so longer bonds may be left out.", "The remaining notes are on the crystal's structure and ground state.", "Dy is calculated as trivalent, with its 4f electrons held in the core, so their moment and levels are left out. Its PAW file is pslibrary's, regenerated with an added f projector that was set by agreement with VASP.", "The gap in r²SCAN is usually too narrow, but the 4f levels that are left out, above all Pr's and Tb's, can really lie inside a wide gap, and make the real one narrower still."], "caution": "Some of these results are doubtful; see the notes after them.", "structure": {"origin_choice": 2, "cell": {"a": 10.723, "c": 19.05}, "sites": [["Dy", "8a", 0, 0.25, 0.375], ["Dy", "8b", 0, 0.25, 0.125], ["P", "16e", 0.0376, 0, 0.25], ["S", "32g", 0.0661, 0.0042, 0.8394], ["S", "32g", 0.0878, 0.1134, 0.0033]], "relaxed_in": "r²SCAN", "starting_structure": "a measured one from the Crystallography Open Database"}, "values": {"host_band_gap_eV": 3.21, "stable_charges": [2, 0, -2], "transition_levels": [{"charges": "+2/0", "above_valence_band_eV": 0.88, "below_conduction_band_eV": 2.33}, {"charges": "0/-2", "above_valence_band_eV": 2.51, "below_conduction_band_eV": 0.7}]}, "ground_state": {"method": "r²SCAN", "program": "our DFT code", "energy_above_hull_meV_per_atom": 0, "magnetic_order_without_4f_moments": "none"}, "notes_on_the_results": {"notes": ["VASP then ran HSE06 on six of the defect's structures and on the perfect cell, with the atoms held. Those are the states that were stable in r²SCAN or might become so, and the hybrid hasn't tested any other charge. The valence-band top is the perfect cell's highest level, moved by r²SCAN's step from its k-point to the true top, and the gap of 3.2 eV is HSE06's by our DFT code. The 4f electrons of Dy are held in the core, so any band edge, level or trapping that they would bring is left out.", "As the Fermi level rises through the gap, the defect's charge goes from +2 to 0, then −2. (+2/0) lies 0.88 eV above the valence-band top and 2.33 eV below the conduction-band bottom. It takes more than one electron at once (negative U), and there the charge +1 lies 0.21 eV higher. (0/−2) lies 2.51 eV above the valence-band top and 0.70 eV below the conduction-band bottom. It takes more than one electron at once (negative U), and there the charge −1 lies 0.38 eV higher.", "Counting from the valence-band top, the study from r²SCAN's energies, in the same gap, has (+2/0) at 0.87 eV; (0/−2) at 2.48 eV.", "At a charge of −2, it has 1 P at 2.19 Å and 2 Dy at 2.66 to 2.79 Å, and one S atom has moved 0.9 Å away from it. At a charge of 0, it has 1 S at 2.07 Å. At a charge of +2, it has 2 S at 2.08 Å.", "HSE06 often makes so wide a gap too narrow, by a few tenths of an eV or, in the widest, by over 2 eV, so levels may lie further from one edge or both than is given, and one just inside the true gap may be missed."], "on_the_method": {"known_error": "This sort of defect wasn't checked systematically, but donors' levels deeper than 0.1 eV were 0.3 eV from measured ones on average, and anion vacancies' 0.5 eV."}}, "run_times": {"this_property": ["Our DFT code, r²SCAN single point (48 atoms, 16 k-points): 21 s on 4 vCPUs (Intel Xeon).", "Our DFT code, HSE06 single point with band energies (48 atoms, 2×2×2 k-mesh, bands at 2 k-points): 3.8 min on 32 vCPUs (AMD EPYC).", "Our DFT code, r²SCAN single point with band energies (48 atoms, 16 k-points, bands at 4 k-points): 16 s on 16 vCPUs (AMD EPYC).", "Our DFT code, r²SCAN DFPT Γ-point phonons, permittivity and Born charges with their ground state (48 atoms, 16 k-points, 16-point k-mesh for the field's response in a reduced basis): 17 min on 32 vCPUs (AMD EPYC).", "pydefect, finite-size charge corrections, 27 runs: 2 to 4 s each on 4 vCPUs, summing to 67 s.", "Its runs, timed or not, include those on the perfect crystal, and the semilocal search for the defect's structures."]}}